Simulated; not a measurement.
{"formula": "Ba3GeO5", "space_group": "R3m", "property": "effective masses", "method": {"name": "r²SCAN without spin–orbit coupling or phonons, as the bare bands' conductivity masses, averaged over each edge's carriers at 300 K", "program": "The DFT code and BoltzTraP2 26.3.1", "known_error": "We have no test on bands as narrow as its holes', whose masses depend strongly on the functional, and whose real carriers often hop as small polarons, while in our tests the electrons' masses of 12 semiconductors were 8% off HSE06's."}, "notes": ["A carrier's mass is the harmonic mean over directions.", "The distance to the next band is the least at one k-point, among the states within 0.1 eV of the edge.", "The remaining notes are on the crystal's structure and ground state.", "The gap in r²SCAN is typically 20 to 30% too narrow, by our tests."], "structure": {"cell": {"a": 7.975, "c": 28.396}, "sites": [["Ba", "9b", 0.1567, 0.8433, 0], ["Ba", "9b", 0.1659, 0.8341, 0.7772], ["Ba", "9b", 0.1767, 0.8233, 0.5548], ["Ge", "3a", 0, 0, 0.2215], ["Ge", "3a", 0, 0, 0.4404], ["Ge", "3a", 0, 0, 0.6611], ["O", "3a", 0, 0, 0.0562], ["O", "3a", 0, 0, 0.1595], ["O", "3a", 0, 0, 0.3779], ["O", "3a", 0, 0, 0.5987], ["O", "3a", 0, 0, 0.8291], ["O", "3a", 0, 0, 0.9431], ["O", "9b", 0.1204, 0.8796, 0.6822], ["O", "9b", 0.1209, 0.8791, 0.4611], ["O", "9b", 0.2121, 0.7879, 0.9079]], "relaxed_in": "r²SCAN", "starting_structure": "a calculated one from the Alexandria database"}, "values": {"electron_mass_mₑ": 0.44, "electron_masses_by_direction_mₑ": {"in the ab plane": 0.43, "along c": 0.46}, "electron_density_of_states_mass_mₑ": 0.43, "effective_density_of_conduction_states_at_300_K_per_cm3": 7.1e+18, "conduction_bottom_at": "Γ", "distance_to_the_next_conduction_band_eV": 1.06, "hole_mass_mₑ": 6.5, "hole_masses_by_direction_mₑ": {"in the ab plane": 19, "along c": 2.8}, "hole_density_of_states_mass_mₑ": 9.5, "effective_density_of_valence_states_at_300_K_per_cm3": 7.3e+20, "valence_top_at": "Γ", "distance_to_the_next_valence_band_eV": 0.03}, "ground_state": {"method": "r²SCAN", "program": "dft", "energy_above_hull_meV_per_atom": 51, "magnetic_order": "none"}, "notes_on_the_results": {"notes": ["The remaining notes are on the crystal's structure and ground state.", "The crystal lies 51 meV per atom above another structure of this formula, one from the Materials Project in space group P4/ncc."]}, "run_times": {"this_property": ["r²SCAN single point with band energies, 5 runs (27 atoms, 25 k-points): from 21 s (bands at 20 k-points) to 2.5 min (bands at 320 k-points) on 16 vCPUs (AMD EPYC), summing to 6.4 min.", "r²SCAN single point with band energies (27 atoms, 25 k-points, bands at 1 k-point): 24 s on 4 vCPUs (AMD EPYC).", "BoltzTraP2, band interpolation and Boltzmann transport (27 atoms, 7 bands, 157 irreducible k-points): 6 s on 4 vCPUs (AMD EPYC).", "Together these used 1.7 vCPU-hours."]}}